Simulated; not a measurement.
{"title": "Mn dissolved in AuAl₂", "series": ["Guests in AuAl₂, on the Al site", "Guests in AuAl₂, on the Au site", "Mn in intermetallic compounds, on a host atom's site"], "method": "Plane-wave PAW DFT in our DFT code, in a neutral periodic cell of the ideal crystal, of fixed size, at 0 K, with no zero-point energy or spin–orbit coupling. The learned potential PET-MAD-S 1.6 proposed starting structures, and gives none of the values. r²SCAN relaxed them with quicker settings: a 2×2×2 k-mesh, a smearing of 0.2 eV, coarser grids, larger cores for a host's late metals, and plane waves that fade out around 390 eV. r²SCAN's energies are single points at those structures, on a 6×6×6 mesh (interpolated from a coarser one) with that cutoff at 510 eV and a search for lower electronic and magnetic states, and are extrapolated from a smearing of 0.1 eV to none. PBEsol, RPBE and optB86b-vdW gave single points on the coarse mesh, with spin only where r²SCAN has moments and with those structures stretched to each one's own lattice, and take r²SCAN's correction for the mesh.", "definitions": "A solution energy is that of putting one guest atom in the crystal, and is positive where that costs energy. The guest comes from face-centred cubic Mn (not the measured α phase), begun antiferromagnetic, whose atoms' moments, in μB, are 3.7 in r²SCAN, 0.8 in PBEsol, 2.1 in RPBE and 1.3 in optB86b-vdW. A removed host atom goes to a reservoir at either of two limits. Each is where the host meets that pure element (face-centred cubic Au; face-centred cubic Al) or, if that comes first, where the other element's vacancies cost nothing. Each method has its own limits, which are named as in r²SCAN. These are outer bounds, which ignore antisites, the host's other compounds and any that the guest would form. A relaxation volume is by how much the defect would swell a free crystal, from the cell's pressure. The strain energy is roughly what that swelling would take off the solution energy, and hasn't been taken off. A route's highest saddle includes the making of any vacancy, and so is its activation energy in equilibrium, along its easiest direction. Routes and sites that aren't listed aren't compared, and may be lower.", "known_errors": "These solution energies haven't been checked against measurements. In compounds, activation energies were on average 51% off the measured ones, and 9 of 10 were too high. That misses our mark for the values. In tests, a final mesh 1.6 times as dense moved 9 solution energies by 0.03 eV on average (0.9% of their size, and 0.06 eV at most). Cells of twice the size moved 15 solution energies by 0.05 eV on average (1.4% of their size, and 0.19 eV at most). VASP in our DFT code's place moved 9 solution energies by 0.01 eV on average (0.3% of their size, and 0.03 eV at most).", "host": {"name": "AuAl₂", "structure": "fluorite", "space_group": "Fm-3m (225)", "r²SCAN lattice constants, Å": [6.012, 6.012, 6.012], "r²SCAN bulk modulus, GPa": 118, "supercell": "96 sites, at least 12.02 Å from their images", "formation energy, eV per atom": {"r²SCAN": -0.48, "PBEsol": -0.45, "RPBE": -0.42, "optB86b-vdW": -0.44}, "r²SCAN mean Bader charges, e": {"Au": -3.81, "Al": 1.9}, "r²SCAN chemical potentials, in eV from the pure elements'": {"Au-rich": {"Au": 0.0, "Al": -0.73}, "Al-rich": {"Au": -1.45, "Al": 0.0}}}, "sites": {"on the Au site": {"solution energy, eV": {"against pure Au": {"r²SCAN": 2.02, "PBEsol": 2.18, "RPBE": 1.71, "optB86b-vdW": 1.9}, "Au-rich": {"r²SCAN": 2.02, "PBEsol": 2.18, "RPBE": 1.71, "optB86b-vdW": 1.9}, "Al-rich": {"r²SCAN": 0.57, "PBEsol": 0.82, "RPBE": 0.46, "optB86b-vdW": 0.58}}, "agreement": "r²SCAN, PBEsol, RPBE and optB86b-vdW put its value against pure Au from 1.71 to 2.18 eV, a spread of 23% of r²SCAN's value.", "in r²SCAN": {"guest's nearest atoms' distances, Å": {"Al": [2.55, 2.55, 2.55, 2.55, 2.55, 2.55, 2.55, 2.55]}, "guest's Bader charge, e": -2.38, "guest's Bader volume, Å³": 27.9, "guest's moment, μB": 2.73, "relaxation volume, Å³": -0.9, "those distances in the perfect crystal, Å": {"Al": [2.6, 2.6, 2.6, 2.6, 2.6, 2.6, 2.6, 2.6]}, "guest's distance from the site, Å": 0.0, "largest move of a host atom, Å": 0.05, "strain energy of the fixed cell, eV": 0.0, "atoms around the guest (x y z from it, Å)": "Al 1.47 -1.47 -1.47; Al -1.47 -1.47 -1.47; Al 1.47 -1.47 1.47; Al -1.47 -1.47 1.47; Al 1.47 1.48 -1.47; Al -1.47 1.47 1.47; Al -1.47 1.47 -1.47; Al 1.47 1.47 1.47"}}, "on the Al site": {"solution energy, eV": {"against pure Al": {"r²SCAN": 0.61, "PBEsol": 1.39, "RPBE": 0.84, "optB86b-vdW": 1.21}, "Au-rich": {"r²SCAN": -0.12, "PBEsol": 0.71, "RPBE": 0.21, "optB86b-vdW": 0.55}, "Al-rich": {"r²SCAN": 0.61, "PBEsol": 1.39, "RPBE": 0.84, "optB86b-vdW": 1.21}}, "agreement": "r²SCAN, PBEsol, RPBE and optB86b-vdW put its value against pure Al from 0.61 to 1.39 eV, a spread of 128% of r²SCAN's value.", "in r²SCAN": {"guest's nearest atoms' distances, Å": {"Au": [2.66, 2.66, 2.66, 2.66], "Al": [2.99, 2.99, 2.99, 2.99, 3.0, 3.0]}, "guest's Bader charge, e": 0.84, "guest's Bader volume, Å³": 13.8, "guest's moment, μB": 4.17, "relaxation volume, Å³": 2.5, "those distances in the perfect crystal, Å": {"Au": [2.6, 2.6, 2.6, 2.6], "Al": [3.01, 3.01, 3.01, 3.01, 3.01, 3.01]}, "guest's distance from the site, Å": 0.0, "largest move of a host atom, Å": 0.06, "strain energy of the fixed cell, eV": 0.0, "atoms around the guest (x y z from it, Å)": "Au 1.54 -1.53 -1.53; Au 1.53 1.54 1.54; Au -1.54 1.54 -1.53; Au -1.54 -1.53 1.54; Al 0.00 0.00 -2.99; Al 0.00 -2.99 0.00; Al 2.99 0.00 0.00; Al -2.99 0.00 0.00; Al 0.00 0.00 3.00; Al 0.00 3.00 0.00"}}}, "compared": {"Au-rich": {"lowest of these sites": {"r²SCAN": "Al site", "PBEsol": "Al site", "RPBE": "Al site", "optB86b-vdW": "Al site"}, "each route's highest saddle over the guest on its lowest site, eV": {"by Al vacancies": {"r²SCAN": 2.22, "PBEsol": 2.19, "RPBE": 1.7, "optB86b-vdW": 2.0}}}, "Al-rich": {"lowest of these sites": {"r²SCAN": "Au site", "PBEsol": "Au site", "RPBE": "Au site", "optB86b-vdW": "Au site"}, "each route's highest saddle over the guest on its lowest site, eV": {"by Al vacancies": {"r²SCAN": 2.99, "PBEsol": 3.43, "RPBE": 2.7, "optB86b-vdW": 3.29}}}}, "run_times": ["r²SCAN relaxation of the perfect supercell, in our DFT code (96 atoms): 43 s on 16 vCPUs (AMD EPYC).", "r²SCAN single points at the full cutoff, on the fine mesh with a search for lower electronic states, and on the coarse mesh, in our DFT code, 3 runs (96 atoms): 25 to 32 s each on one H100.", "single points in PBEsol, RPBE, optB86b-vdW, in our DFT code, 3 runs (96 atoms): 10 to 20 s each on one H100.", "relaxations of a reference crystal or molecule in each functional, in our DFT code, 8 runs (1 to 3 atoms): 6 to 33 s each on 8 vCPUs (AMD EPYC, AMD EPYC 9755, Intel Xeon).", "a search for single sites' forms with the learned potential PET-MAD-S 1.6, which only proposes structures, 2 runs (96 atoms): 64 to 82 s each on 4 vCPUs (AMD EPYC).", "r²SCAN relaxations of one site, in our DFT code, 2 runs (96 atoms): 195 to 278 s each on 8 vCPUs (Intel Xeon 6975P-C)."]}